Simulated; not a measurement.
{"formula": "La3IrIn", "space_group": "P2_1/m", "property": "relaxed structure and formation energy", "method": {"name": "r²SCAN", "program": "our DFT code", "known_error": "On alloys and other crystals with few anions or none in our tests, it missed measured formation enthalpies by 0.05 eV per atom and volumes by 1.5% on average. Its competing phases and elements may have used any of our builds. Put on one zero, their energies agreed within 0.13 meV per atom in nine of ten, but about one magnetic run in fifty ended in another state."}, "notes": ["A learned potential took the relaxation's first steps, and DFT finished it. No distortion of lower symmetry was looked for, except any that an order of spins or orbitals brings, so the crystal may be unstable against one.", "The values with spin–orbit coupling rest on a further run, with no atom moved. All the others leave it out. In our tests on six compounds, our DFT code and VASP differed by 0.01 eV per atom on average in the coupling's effect on the formation energy.", "The hull is built from a list of measured and predicted phases of these elements, in the same method. Most of those were relaxed by a learned potential and then loosely by DFT, which in a few left the potential's cell as it was.", "In our tests the cohesive energies of 22 transition metals missed by 0.4 eV per atom on average, and a compound carries its elements' errors in proportion.", "The states at the Fermi level are averaged over about 0.1 eV.", "A label such as La1 counts that element's sites, in the structure's order.", "The formation energy is relative to double hcp La, fcc Ir and tetragonal In."], "structure": {"cell": {"a": 5.977, "b": 7.6, "c": 7.299, "beta": 109.55}, "sites": [["La", "2e", 0.1401, 0.25, 0.139], ["La", "4f", 0.3185, 0.018, 0.7148], ["Ir", "2e", 0.6181, 0.25, 0.0122], ["In", "2e", 0.7972, 0.25, 0.6856]], "relaxed_in": "r²SCAN", "before_relaxation": {"source": "a calculated one from the Open Quantum Materials Database", "space_group": "P2_1/m", "cell": {"a": 5.97, "b": 7.627, "c": 7.275, "beta": 109.89}, "sites": [["La", "2e", 0.1465, 0.25, 0.142], ["La", "4f", 0.3132, 0.0181, 0.7129], ["Ir", "2e", 0.6173, 0.25, 0.0119], ["In", "2e", 0.7928, 0.25, 0.6837]]}}, "values": {"formation_energy_eV_per_atom": -0.656, "energy_above_hull_meV_per_atom": 24, "cohesive_energy_eV_per_atom": 4.92, "band_gap_eV": 0.0, "states_at_fermi_level_per_eV_per_atom": 0.81, "unenhanced_sommerfeld_coefficient_mJ_per_K2_per_mol_of_atoms": 1.9, "density_g_per_cm3": 7.69, "volume_Å3_per_atom": 31.25, "magnetic_order": "none", "formation_energy_with_spin_orbit_eV_per_atom": -0.645, "band_gap_with_spin_orbit_eV": 0.0, "states_at_fermi_level_with_spin_orbit_per_eV_per_atom": 0.8, "dimensions_of_bonding": 3, "is_polar": false, "nearest_neighbours_Å": {"La–Ir": 2.79, "Ir–In": 2.92}, "neighbours": {"La1": "2 Ir at 2.94 and 3.29 Å, 1 In at 3.26 Å and 6 La (2 at 3.67, 2 at 3.84 and 2 at 4.01 Å) [2 more In at 3.99 Å]", "La2": "2 Ir at 2.79 and 2.90 Å (90° apart), 3 In (1 at 3.43, 1 at 3.44 and 1 at 3.52 Å) and 7 La at 3.53 to 4.07 Å", "Ir": "6 La at 2.79 to 3.29 Å and 1 In at 2.92 Å", "In": "1 Ir at 2.92 Å and 7 La at 3.26 to 3.52 Å"}, "lowest_mixture_of_other_formulas": [{"formula": "La5Ir2In", "space_group": "I4/mcm", "share_of_atoms": 0.8, "formation_energy_eV_per_atom": -0.686, "structure_is_by_analogy": true}, {"formula": "LaIn", "space_group": "I4/mmm", "share_of_atoms": 0.2, "formation_energy_eV_per_atom": -0.66, "structure_is_from": "our own calculations"}], "energy_above_that_mixture_meV_per_atom": 24}, "notes_on_the_results": {"notes": ["Another structure of this formula, one from OQMD in space group Cmmm, lies 14 meV per atom below the crystal. That structure has a formation energy of −0.671 eV per atom and 30.8 Å³ per atom, and is listed with 10 atoms in its primitive cell. On its own mesh of k-points, that structure's gap is zero in r²SCAN.", "No lower state came from starting with parallel spins. The first, coarse run had moments, which died in the relaxation."]}, "run_times": {"relaxation_and_ground_state": ["The learned potential PET-MAD, first guess at the structure, which DFT may not use (10 atoms): 14 s on 4 vCPUs (AMD EPYC).", "Our DFT code, r²SCAN single point, 2 runs (10 atoms): 27 s (120 k-points, light settings) and 47 s (36 k-points, spin-polarised) on 4 vCPUs (Intel Xeon).", "Our DFT code, r²SCAN single point, 3 runs (10 atoms): from 17 s to 24 s (both of those: 120 k-points, spin-polarised, light settings) on 16 vCPUs (Intel Xeon), summing to 59 s.", "Our DFT code, r²SCAN relaxation, 2 runs (10 atoms, 150 k-points, spin-polarised, 7 steps): 58 s to 2.1 min each on 16 vCPUs (Intel Xeon).", "Our DFT code, r²SCAN single point with band energies (10 atoms, 144 k-points, bands at 217 k-points): 30 s on 16 vCPUs (Intel Xeon).", "Our DFT code, r²SCAN single point with density of states (10 atoms, 72 k-points, 576-point k-mesh for the density of states): 17 s on 16 vCPUs (Intel Xeon).", "Our DFT code, r²SCAN+SOC single point with density of states (10 atoms, 72 k-points, 576-point k-mesh for the density of states): 72 s on 16 vCPUs (Intel Xeon).", "Together these used 1.7 vCPU-hours."]}}